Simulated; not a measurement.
{"formula": "MgZn2Al", "space_group": "P4/mmm", "property": "Bader charges", "method": {"name": "r²SCAN, with Bader's analysis of the density", "program": "our DFT code", "known_error": "In our tests on over 100 crystals, our DFT code's and VASP's mean charges of an element differed by 0.01 e in the median, and by about 0.3 e at most, in perchlorates, where our DFT code's match a calculation with all the electrons."}, "notes": ["A Bader charge is not an oxidation state: in a salt it's usually smaller, and in an alloy it also counts how the atoms share the space.", "Our own script averages the atoms' charges, and gives any maximum of the density on a bond between two like atoms of a non-metal or metalloid to those atoms.", "Electrons between the atoms, as in an electride, count as an atom's unless the density has a maximum there."], "structure": {"cell": {"a": 4.079, "c": 3.906}, "sites": [["Mg", "1a", 0, 0, 0], ["Zn", "2e", 0, 0.5, 0.5], ["Al", "1c", 0.5, 0.5, 0]], "relaxed_in": "r²SCAN", "starting_structure": "a calculated one from the Alexandria database"}, "values": {"mean_charges_e": {"Mg": 1.58, "Zn": -0.78, "Al": -0.01}, "mean_basin_volumes_Å3": {"Mg": 5.8, "Zn": 20.4, "Al": 18.3}}, "ground_state": {"method": "r²SCAN", "program": "our DFT code", "energy_above_hull_meV_per_atom": 112, "magnetic_order": "none"}, "run_times": {"this_property": ["Our DFT code, r²SCAN single point with Bader charges (4 atoms, 3,168 k-points): 16 s on 4 vCPUs (AMD EPYC)."]}}